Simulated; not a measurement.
{"formula": "Ti3B4", "space_group": "Immm", "property": "a calculation that gave no result", "of": {"calculation": "a search for hops in a learned potential", "settings": {"ion": "B", "by": "interstitial"}}, "method": {"name": "a search for hops in a learned potential, for the crystal as relaxed in r²SCAN", "program": "UPET 0.3.1, and the DFT code"}, "structure": {"cell": {"a": 3.033, "b": 3.256, "c": 13.721}, "sites": [["Ti", "2a", 0, 0, 0], ["Ti", "4j", 0.5, 0, 0.1852], ["B", "4i", 0, 0, 0.4357], ["B", "4j", 0.5, 0, 0.3683]], "relaxed_in": "r²SCAN", "starting_structure": "a calculated one from the Materials Project"}, "ground_state": {"method": "r²SCAN", "program": "dft", "energy_above_hull_meV_per_atom": 0, "magnetic_order": "none"}, "notes_on_the_results": {"notes": ["No barrier is given for interstitial B, since the search in the learned potential failed to reach the saddle of a hop that may decide the barrier, and a second search, in PET-OMat, gave no sound path either. So DFT had no sound path to calculate. The search ran in the learned potential PET-MAD, in a supercell of 63 atoms that repeats every 9.1 Å, with the crystal's lattice held. The interstitial and its saddles were then relaxed again in a cell of 315 atoms (13.7 Å), whose energies are given. The interstitial can rest in several forms. Form A is at (0.50, 0.00, 0.29), with 1 B at 1.51 Å and 1 Ti at 1.85 Å. Form B, which is 0.24 eV higher, is at (0.50, 0.50, 0.20), with 3 B at 1.72 to 1.79 Å and 4 Ti at 1.96 to 2.17 Å. Form C, which is 0.27 eV higher, is at (0.50, 0.50, 0.31), with 2 B at 1.73 Å and 2 Ti at 1.90 Å. Energies are counted from the interstitial's lowest form. The interstitial's lowest hops are one from form B to form B, of 2.64 Å, with its saddle at 1.41 eV; one from form B to form C, of 1.47 Å along c, at 1.53 eV; one from form C to form C, of 2.69 Å, at 1.60 eV; one from form B to form B, in which 2 atoms move together, by 3.70 and 2.85 Å, at 1.80 eV; one from form A to form A, in which 2 atoms move together, by 3.23 and 3.21 Å, at 1.82 eV. Of 40 candidate hops, 11 were followed to a saddle. As the potential relaxes them, without DFT, the hops that it followed to a saddle cross the crystal in the ab plane at 1.41 eV, which is at best an upper limit. That figure doesn't count as a value. Halfway along, and roughly relaxed by the potential in the smaller cell, one hop whose saddle wasn't reached lies at 1.02 eV. The search broke down there, so that is no result. The search was then repeated with PET-OMat as the potential. As the potential relaxes them, without DFT, the hops that it followed to a saddle cross the crystal in the ab plane at 1.41 eV, which is at best an upper limit. That figure doesn't count as a value. Halfway along, and roughly relaxed by the potential in the smaller cell, one hop whose saddle wasn't reached lies at 1.10 eV. The search broke down there, so that is no result. Its band had its highest image at 13.42 eV when given up, which is no result either. Every barrier, place, length and energy here, but the perfect crystal's, comes from structures that the learned potential relaxed and DFT didn't. Fixed settings of the search for hops, unless a run says otherwise: BFGS relaxes the defect's forms to 0.015 eV/Å or for 150 steps, whichever comes first. Each hop is first relaxed halfway along, in up to 5 of the roomiest ways past the atoms in between. Only hops that may bear on a barrier, and a few more, get a band, by one of those ways. Another way gets one only if its middle lies below that band's top, so a lower way can be missed. A band starts with 5 to 9 images between its ends, and has springs of 1 eV/Å² and the improved tangent. FIRE moves it to 0.3 eV/Å or for 25 steps, and then, with its top image climbing and looser limits for the others, to 0.04 eV/Å or for 80 steps. A band that passes a resting place is split there. A top image that hasn't settled is then moved on its own, by BFGS. A hop is given up if its ends relax to other places, if over 0.12 eV/Å is left on its top image, or if an atom jumps over 2.2 Å between images. In a larger cell BFGS relaxes each form and saddle to 0.01 eV/Å or for 110 steps, with a saddle kept from moving along its band. Any band still running 120 minutes into the search is stopped, and so is any relaxation at 180 minutes. Within one search, any second potential only recalculates the energies, with no atom moved, and its figures aren't given here."]}, "run_times": {"this_calculation": ["The learned potential PET-MAD, relaxations and nudged elastic bands for an interstitial's hops, then single points of the smaller cell in PET-OMat (64 atoms, at least 11 paths, minima and saddles relaxed again with 316 atoms): 92 min on 16 vCPUs (AMD EPYC).", "The learned potential PET-OMat, relaxations and nudged elastic bands for an interstitial's hops, then single points of the smaller cell in PET-MAD (64 atoms, at least 17 paths, minima and saddles relaxed again with 316 atoms): 75 min on 16 vCPUs (AMD EPYC).", "Together these used 45 vCPU-hours."]}}